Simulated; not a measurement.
{"material": "amorphous Ge₀.₇Ti₀.₃O₂ on 4H-SiC", "family": "amorphous insulators on GaN and silicon carbide", "design": {"channel": "4H-SiC", "host": "Ge", "guest": "Ti", "share": 0.3, "nitrogen": 0}, "what": "one periodic stack of amorphous Ge₀.₇Ti₀.₃O₂ and 4H-SiC(0001), with two interfaces", "formula": "Ti10C120Ge24H24O80Si120", "method": "Quenched from the melt with the learned potential PET-MAD, and partly relaxed in r²SCAN with the channel's inner planes held. The barriers use this stack's line-up, HSE06 edges for the channel, and dielectric-dependent PBE0 edges for the vibrating glass. The channel is two mirrored halves, whose backs are capped with hydrogen and face each other across a gap.", "check_against_measurements": {"summary": "Barriers for holes were compared with 18 photoemission values from three groups, mostly of simple oxides on GaN. A change of insulator within one group's values was 0.63 eV off, against 1.03 eV for predicting no change, but among the metal oxides alone it was hardly better than predicting no change. Barriers for electrons failed the same check (1.6 eV off, no better than no change), and oxynitrides, the interface's own dipole and the other properties are unchecked.", "properties": {"barrier for holes": {"bar": "missed, with an error in a change of 0.63 eV, where 0.5 was allowed and predicting no change gives 1.03", "least_change_taken_as_resolved": "0.65 eV"}}, "failed": {"barrier for electrons": "an error in a change of 1.63 eV, against a bar of 0.50 and 1.60 for predicting no change"}}, "known_limit": "Against 12 measured cases on GaN and SiC, ten of this method's conduction edges were within about 0.8 eV, as often high as low. MgO's was about 3 eV too low, and that of an oxide of Al and Ti 1.5 eV too high. So a change in the barrier for electrons between insulators was no better than predicting none.", "caveats": ["By our own rule, a cell is partly crystallised if its cations' strongest Bragg peak is over half a perfect crystal's. Glassy ones have 0.15 to 0.4 of it, and some lie between.", "The hybrid's gaps of these glasses can miss those of real films by about 2 eV either way. Silica's is 9.9 eV against a measured 8.9 (Afanas'ev and Stesmans, 2000), and MgO's barriers on GaN are 2.3 eV for holes and 0.1 for electrons, against a measured 1.2 and 2.8 (Supardan and colleagues, 2019)."], "quench_ps": 14.1, "partly_crystallised": false, "strongest_bragg_peak_of_the_cations": 0.247, "barriers_ev": {"electrons": 0.854, "holes": 2.819}, "r2scan_gap_at_one_k_point_ev": 1.258, "largest_force_left_ev_angstrom": 0.176, "structure_from_learned_potential": {"lattice_angstrom": [[9.228, 5.328, 0.0], [-9.228, 5.328, 0.0], [0.0, 0.0, 45.357]], "sites_fractional": [["Si", 0.9971, 0.5027, 0.6036], ["Si", 0.1696, 0.8361, 0.6039], ["Si", 0.9983, 0.0041, 0.604], ["Si", 0.1638, 0.3362, 0.6047], ["Si", 0.3275, 0.6643, 0.6023], ["Si", 0.3329, 0.1732, 0.6052], ["Si", 0.4979, 0.5015, 0.6037], ["Si", 0.6565, 0.8339, 0.6062], ["Si", 0.4971, 0.0064, 0.6035], ["Si", 0.6636, 0.3364, 0.6033], ["Si", 0.8356, 0.6793, 0.6071], ["Si", 0.8288, 0.1705, 0.6054], ["C", 0.1633, 0.668, 0.5891], ["C", 0.3315, 0.0051, 0.5902], ["C", 0.1651, 0.1707, 0.591], ["C", 0.3313, 0.4999, 0.5896], ["C", 0.4942, 0.8361, 0.5906], ["C", 0.4988, 0.3361, 0.5894], ["C", 0.6661, 0.6716, 0.5917], ["C", 0.8277, 0.0011, 0.5917], ["C", 0.6644, 0.17, 0.5899], ["C", 0.8314, 0.5072, 0.5921], ["C", 0.0017, 0.8375, 0.5909], ["C", 0.9968, 0.3348, 0.5904], ["Si", 0.1659, 0.6668, 0.5482], ["Si", 0.333, 0.0011, 0.5487], ["Si", 0.1666, 0.1677, 0.5491], ["Si", 0.3328, 0.4994, 0.5484], ["Si", 0.4993, 0.8339, 0.5488], ["Si", 0.4996, 0.3335, 0.5485], ["Si", 0.6671, 0.6679, 0.5495], ["Si", 0.8319, 0.0, 0.5495], ["Si", 0.6663, 0.1671, 0.5486], ["Si", 0.833, 0.502, 0.5494], ["Si", 0.0, 0.8336, 0.5491], ["Si", 0.9994, 0.3332, 0.5489], ["C", 0.1667, 0.5, 0.5349], ["C", 0.3333, 0.8333, 0.5349], ["C", 0.1667, 1.0, 0.5349], ["C", 0.3333, 0.3333, 0.5349], ["C", 0.5, 0.6667, 0.5349], ["C", 0.5, 0.1667, 0.5349], ["C", 0.6667, 0.5, 0.5349], ["C", 0.8333, 0.8333, 0.5349], ["C", 0.6667, 1.0, 0.5349], ["C", 0.8333, 0.3333, 0.5349], ["C", 0.0, 0.6667, 0.5349], ["C", 0.0, 0.1667, 0.5349], ["Si", 0.1667, 0.5, 0.4932], ["Si", 0.3333, 0.8333, 0.4932], ["Si", 0.1667, 1.0, 0.4932], ["Si", 0.3333, 0.3333, 0.4932], ["Si", 0.5, 0.6667, 0.4932], ["Si", 0.5, 0.1667, 0.4932], ["Si", 0.6667, 0.5, 0.4932], ["Si", 0.8333, 0.8333, 0.4932], ["Si", 0.6667, 1.0, 0.4932], ["Si", 0.8333, 0.3333, 0.4932], ["Si", 0.0, 0.6667, 0.4932], ["Si", 0.0, 0.1667, 0.4932], ["C", 0.1667, 0.6667, 0.4793], ["C", 0.3333, 0.0, 0.4793], ["C", 0.1667, 0.1667, 0.4793], ["C", 0.3333, 0.5, 0.4793], ["C", 0.5, 0.8333, 0.4793], ["C", 0.5, 0.3333, 0.4793], ["C", 0.6667, 0.6667, 0.4793], ["C", 0.8333, 0.0, 0.4793], ["C", 0.6667, 0.1667, 0.4793], ["C", 0.8333, 0.5, 0.4793], ["C", 0.0, 0.8333, 0.4793], ["C", 0.0, 0.3333, 0.4793], ["Si", 0.1667, 0.6667, 0.4376], ["Si", 0.3333, 0.0, 0.4376], ["Si", 0.1667, 0.1667, 0.4376], ["Si", 0.3333, 0.5, 0.4376], ["Si", 0.5, 0.8333, 0.4376], ["Si", 0.5, 0.3333, 0.4376], ["Si", 0.6667, 0.6667, 0.4376], ["Si", 0.8333, 0.0, 0.4376], ["Si", 0.6667, 0.1667, 0.4376], ["Si", 0.8333, 0.5, 0.4376], ["Si", 0.0, 0.8333, 0.4376], ["Si", 0.0, 0.3333, 0.4376], ["C", 1.0, 0.5, 0.4239], ["C", 0.1667, 0.8333, 0.4239], ["C", 0.0, 0.0, 0.4239], ["C", 0.1667, 0.3333, 0.4239], ["C", 0.3333, 0.6667, 0.4239], ["C", 0.3333, 0.1667, 0.4239], ["C", 0.5, 0.5, 0.4239], ["C", 0.6667, 0.8333, 0.4239], ["C", 0.5, 1.0, 0.4239], ["C", 0.6667, 0.3333, 0.4239], ["C", 0.8333, 0.6667, 0.4239], ["C", 0.8333, 0.1667, 0.4239], ["Si", 1.0, 0.5, 0.3821], ["Si", 0.1667, 0.8333, 0.3821], ["Si", 0.0, 0.0, 0.3821], ["Si", 0.1667, 0.3333, 0.3821], ["Si", 0.3333, 0.6667, 0.3821], ["Si", 0.3333, 0.1667, 0.3821], ["Si", 0.5, 0.5, 0.3821], ["Si", 0.6667, 0.8333, 0.3821], ["Si", 0.5, 1.0, 0.3821], ["Si", 0.6667, 0.3333, 0.3821], ["Si", 0.8333, 0.6667, 0.3821], ["Si", 0.8333, 0.1667, 0.3821], ["C", 0.1667, 0.6667, 0.3682], ["C", 0.3333, 0.0, 0.3682], ["C", 0.1667, 0.1667, 0.3682], ["C", 0.3333, 0.5, 0.3682], ["C", 0.5, 0.8333, 0.3682], ["C", 0.5, 0.3333, 0.3682], ["C", 0.6667, 0.6667, 0.3682], ["C", 0.8333, 0.0, 0.3682], ["C", 0.6667, 0.1667, 0.3682], ["C", 0.8333, 0.5, 0.3682], ["C", 0.0, 0.8333, 0.3682], ["C", 0.0, 0.3333, 0.3682], ["H", 0.1667, 0.6667, 0.3446], ["H", 0.3333, 0.0, 0.3446], ["H", 0.1667, 0.1667, 0.3446], ["H", 0.3333, 0.5, 0.3446], ["H", 0.5, 0.8333, 0.3446], ["H", 0.5, 0.3333, 0.3446], ["H", 0.6667, 0.6667, 0.3446], ["H", 0.8333, 0.0, 0.3446], ["H", 0.6667, 0.1667, 0.3446], ["H", 0.8333, 0.5, 0.3446], ["H", 0.0, 0.8333, 0.3446], ["H", 0.0, 0.3333, 0.3446], ["Si", 0.0022, 0.4996, 0.9991], ["Si", 0.1721, 0.8385, 0.0001], ["Si", 0.0076, 0.0055, 0.9992], ["Si", 0.1737, 0.3399, 0.9989], ["Si", 0.3399, 0.6705, 0.0005], ["Si", 0.3389, 0.1711, 0.0006], ["Si", 0.5012, 0.4998, 0.9991], ["Si", 0.6667, 0.8337, 0.9999], ["Si", 0.507, 0.0006, 0.0001], ["Si", 0.6679, 0.335, 0.0003], ["Si", 0.8384, 0.6696, 0.9987], ["Si", 0.835, 0.1678, 0.0001], ["C", 0.1695, 0.6686, 0.013], ["C", 0.3394, 0.0032, 0.0141], ["C", 0.1716, 0.172, 0.014], ["C", 0.3377, 0.5037, 0.0144], ["C", 0.5028, 0.835, 0.0154], ["C", 0.503, 0.3364, 0.0148], ["C", 0.6699, 0.667, 0.013], ["C", 0.8372, 0.001, 0.0133], ["C", 0.6695, 0.1689, 0.0145], ["C", 0.8369, 0.5024, 0.0135], ["C", 0.0035, 0.836, 0.0138], ["C", 0.0038, 0.3346, 0.0135], ["Si", 0.167, 0.6669, 0.0549], ["Si", 0.3345, 0.0005, 0.0553], ["Si", 0.1674, 0.1679, 0.0552], ["Si", 0.3342, 0.5005, 0.0553], ["Si", 0.5003, 0.8335, 0.0558], ["Si", 0.5003, 0.334, 0.0555], ["Si", 0.6671, 0.6664, 0.0547], ["Si", 0.8341, 0.0, 0.0549], ["Si", 0.6669, 0.1669, 0.0555], ["Si", 0.8339, 0.5005, 0.055], ["Si", 0.0002, 0.8337, 0.0551], ["Si", 0.0008, 0.3336, 0.055], ["C", 0.1667, 0.5, 0.0693], ["C", 0.3333, 0.8333, 0.0693], ["C", 0.1667, 1.0, 0.0693], ["C", 0.3333, 0.3333, 0.0693], ["C", 0.5, 0.6667, 0.0693], ["C", 0.5, 0.1667, 0.0693], ["C", 0.6667, 0.5, 0.0693], ["C", 0.8333, 0.8333, 0.0693], ["C", 0.6667, 1.0, 0.0693], ["C", 0.8333, 0.3333, 0.0693], ["C", 0.0, 0.6667, 0.0693], ["C", 0.0, 0.1667, 0.0693], ["Si", 0.1667, 0.5, 0.111], ["Si", 0.3333, 0.8333, 0.111], ["Si", 0.1667, 1.0, 0.111], ["Si", 0.3333, 0.3333, 0.111], ["Si", 0.5, 0.6667, 0.111], ["Si", 0.5, 0.1667, 0.111], ["Si", 0.6667, 0.5, 0.111], ["Si", 0.8333, 0.8333, 0.111], ["Si", 0.6667, 1.0, 0.111], ["Si", 0.8333, 0.3333, 0.111], ["Si", 0.0, 0.6667, 0.111], ["Si", 0.0, 0.1667, 0.111], ["C", 0.1667, 0.6667, 0.1249], ["C", 0.3333, 0.0, 0.1249], ["C", 0.1667, 0.1667, 0.1249], ["C", 0.3333, 0.5, 0.1249], ["C", 0.5, 0.8333, 0.1249], ["C", 0.5, 0.3333, 0.1249], ["C", 0.6667, 0.6667, 0.1249], ["C", 0.8333, 0.0, 0.1249], ["C", 0.6667, 0.1667, 0.1249], ["C", 0.8333, 0.5, 0.1249], ["C", 0.0, 0.8333, 0.1249], ["C", 0.0, 0.3333, 0.1249], ["Si", 0.1667, 0.6667, 0.1665], ["Si", 0.3333, 0.0, 0.1665], ["Si", 0.1667, 0.1667, 0.1665], ["Si", 0.3333, 0.5, 0.1665], ["Si", 0.5, 0.8333, 0.1665], ["Si", 0.5, 0.3333, 0.1665], ["Si", 0.6667, 0.6667, 0.1665], ["Si", 0.8333, 0.0, 0.1665], ["Si", 0.6667, 0.1667, 0.1665], ["Si", 0.8333, 0.5, 0.1665], ["Si", 0.0, 0.8333, 0.1665], ["Si", 0.0, 0.3333, 0.1665], ["C", 1.0, 0.5, 0.1803], ["C", 0.1667, 0.8333, 0.1803], ["C", 0.0, 0.0, 0.1803], ["C", 0.1667, 0.3333, 0.1803], ["C", 0.3333, 0.6667, 0.1803], ["C", 0.3333, 0.1667, 0.1803], ["C", 0.5, 0.5, 0.1803], ["C", 0.6667, 0.8333, 0.1803], ["C", 0.5, 1.0, 0.1803], ["C", 0.6667, 0.3333, 0.1803], ["C", 0.8333, 0.6667, 0.1803], ["C", 0.8333, 0.1667, 0.1803], ["Si", 1.0, 0.5, 0.222], ["Si", 0.1667, 0.8333, 0.222], ["Si", 0.0, 0.0, 0.222], ["Si", 0.1667, 0.3333, 0.222], ["Si", 0.3333, 0.6667, 0.222], ["Si", 0.3333, 0.1667, 0.222], ["Si", 0.5, 0.5, 0.222], ["Si", 0.6667, 0.8333, 0.222], ["Si", 0.5, 1.0, 0.222], ["Si", 0.6667, 0.3333, 0.222], ["Si", 0.8333, 0.6667, 0.222], ["Si", 0.8333, 0.1667, 0.222], ["C", 0.1667, 0.6667, 0.236], ["C", 0.3333, 0.0, 0.236], ["C", 0.1667, 0.1667, 0.236], ["C", 0.3333, 0.5, 0.236], ["C", 0.5, 0.8333, 0.236], ["C", 0.5, 0.3333, 0.236], ["C", 0.6667, 0.6667, 0.236], ["C", 0.8333, 0.0, 0.236], ["C", 0.6667, 0.1667, 0.236], ["C", 0.8333, 0.5, 0.236], ["C", 0.0, 0.8333, 0.236], ["C", 0.0, 0.3333, 0.236], ["H", 0.1667, 0.6667, 0.2595], ["H", 0.3333, 0.0, 0.2595], ["H", 0.1667, 0.1667, 0.2595], ["H", 0.3333, 0.5, 0.2595], ["H", 0.5, 0.8333, 0.2595], ["H", 0.5, 0.3333, 0.2595], ["H", 0.6667, 0.6667, 0.2595], ["H", 0.8333, 0.0, 0.2595], ["H", 0.6667, 0.1667, 0.2595], ["H", 0.8333, 0.5, 0.2595], ["H", 0.0, 0.8333, 0.2595], ["H", 0.0, 0.3333, 0.2595], ["O", 0.0296, 0.8612, 0.9158], ["Ti", 0.9167, 0.018, 0.7187], ["Ge", 0.059, 0.5857, 0.7145], ["O", 0.3891, 0.859, 0.9165], ["Ti", 0.6855, 0.1813, 0.6703], ["O", 0.302, 0.3451, 0.8473], ["O", 0.6568, 0.3328, 0.965], ["O", 0.4258, 0.3875, 0.7723], ["O", 0.9895, 0.8731, 0.8074], ["O", 0.4368, 0.0176, 0.8638], ["O", 0.5984, 0.1676, 0.9147], ["O", 0.9331, 0.7497, 0.7578], ["O", 0.5763, 0.3914, 0.8666], ["O", 0.737, 0.687, 0.9073], ["O", 0.3476, 0.1911, 0.6407], ["O", 0.5135, 0.1965, 0.6872], ["Ti", 0.4619, 0.9019, 0.8394], ["O", 0.9655, 0.4585, 0.7422], ["Ge", 0.8968, 0.3025, 0.8238], ["O", 0.9378, 0.1969, 0.7217], ["O", 0.0346, 0.0183, 0.964], ["O", 0.176, 0.7331, 0.7361], ["O", 0.6164, 0.4769, 0.6901], ["Ge", 0.4305, 0.0263, 0.9023], ["Ge", 0.6094, 0.3443, 0.8313], ["O", 0.758, 0.9149, 0.7442], ["O", 0.2911, 0.7333, 0.8371], ["Ge", 0.1028, 0.6418, 0.8319], ["Ge", 0.3886, 0.0944, 0.7152], ["O", 0.922, 0.6164, 0.701], ["O", 0.5364, 0.7016, 0.708], ["Ge", 0.7968, 0.9777, 0.8375], ["O", 0.9022, 0.294, 0.9119], ["O", 0.3025, 0.1803, 0.7297], ["Ti", 0.3199, 0.5027, 0.9352], ["O", 0.6908, 0.4291, 0.7457], ["Ge", 0.2747, 0.1867, 0.83], ["O", 0.0314, 0.4594, 0.8414], ["Ti", 0.7463, 0.1424, 0.9281], ["O", 0.9152, 0.5589, 0.9116], ["Ge", 0.5133, 0.3279, 0.94], ["O", 0.1813, 0.5258, 0.9167], ["O", 0.4951, 0.0196, 0.6402], ["O", 0.5209, 0.9898, 0.9647], ["Ge", 0.5822, 0.762, 0.7438], ["O", 0.3422, 0.1723, 0.9647], ["Ti", 0.8849, 0.8803, 0.7756], ["O", 0.4962, 0.4881, 0.6394], ["Ge", 0.0164, 0.8796, 0.8451], ["O", 0.8101, 0.1785, 0.6408], ["O", 0.628, 0.8206, 0.6413], ["Ge", 0.8842, 0.6935, 0.9251], ["O", 0.1505, 0.5214, 0.6926], ["O", 0.0008, 0.0093, 0.6396], ["O", 0.7293, 0.2806, 0.8348], ["O", 0.0203, 0.0388, 0.7538], ["Ge", 0.0028, 0.4706, 0.9256], ["O", 0.1741, 0.0407, 0.8539], ["O", 0.3616, 0.4049, 0.9071], ["O", 0.6804, 0.9552, 0.9155], ["Ti", 0.1667, 0.9904, 0.9409], ["Ge", 0.919, 0.8701, 0.6658], ["O", 0.6546, 0.331, 0.6399], ["Ge", 0.0925, 0.7551, 0.768], ["O", 0.8449, 0.6735, 0.9631], ["O", 0.0053, 0.5041, 0.6397], ["O", 0.8984, 0.2619, 0.7864], ["O", 0.8256, 0.1664, 0.9649], ["Ge", 0.4427, 0.4416, 0.872], ["O", 0.0279, 0.9567, 0.6966], ["Ti", 0.2453, 0.2474, 0.7619], ["O", 0.7885, 0.3301, 0.6948], ["Ge", 0.9886, 0.3147, 0.7522], ["O", 0.6263, 0.9019, 0.856], ["O", 0.6486, 0.8278, 0.9649], ["O", 0.18, 0.8582, 0.9645], ["O", 0.3092, 0.6443, 0.6379], ["O", 0.4413, 0.205, 0.8191], ["Ge", 0.425, 0.9316, 0.7703], ["O", 0.1866, 0.8335, 0.64], ["O", 0.4497, 0.7838, 0.7617], ["O", 0.4869, 0.06, 0.7422], ["Ge", 0.751, 0.4627, 0.709], ["O", 0.254, 0.9046, 0.7816], ["Ge", 0.1556, 0.5014, 0.6551], ["O", 0.7822, 0.8823, 0.6862], ["O", 0.6543, 0.0256, 0.6903], ["O", 0.4848, 0.4804, 0.9634], ["O", 0.4904, 0.6863, 0.9191], ["O", 0.0499, 0.6225, 0.7952], ["Ti", 0.6408, 0.7677, 0.8914], ["O", 0.27, 0.9503, 0.6929], ["O", 0.3069, 0.0801, 0.9121], ["O", 0.3559, 0.6765, 0.9645], ["Ge", 0.5084, 0.8367, 0.9421], ["O", 0.1802, 0.1689, 0.7982], ["O", 0.5181, 0.9877, 0.8041], ["Ti", 0.512, 0.3486, 0.6606], ["O", 0.7737, 0.9244, 0.8015], ["O", 0.1924, 0.366, 0.9635], ["Ge", 0.5906, 0.8391, 0.6795], ["O", 0.8506, 0.7096, 0.6434], ["O", 0.1699, 0.3641, 0.756], ["Ge", 0.3401, 0.9015, 0.6634], ["O", 0.1593, 0.3486, 0.6412], ["O", 0.405, 0.802, 0.6808], ["O", 0.9029, 0.1633, 0.8435], ["O", 0.8645, 0.8875, 0.8605], ["O", 0.9995, 0.497, 0.9638], ["O", 0.6802, 0.4911, 0.8065], ["Ge", 0.6121, 0.4913, 0.7711], ["O", 0.0304, 0.7272, 0.8543], ["O", 0.6503, 0.6717, 0.7665], ["O", 0.5289, 0.6273, 0.8653]]}, "structure_after_r2scan": {"lattice_angstrom": [[9.228, 5.328, 0.0], [-9.228, 5.328, 0.0], [0.0, 0.0, 45.357]], "sites_fractional": [["Si", 0.9968, 0.4988, 0.6034], ["Si", 0.1694, 0.8322, 0.6038], ["Si", 0.9973, 0.9994, 0.604], ["Si", 0.1633, 0.3315, 0.6039], ["Si", 0.3266, 0.6599, 0.6021], ["Si", 0.3323, 0.1682, 0.6049], ["Si", 0.4981, 0.4971, 0.6037], ["Si", 0.6568, 0.8292, 0.6057], ["Si", 0.4968, 0.0016, 0.6034], ["Si", 0.663, 0.3315, 0.6032], ["Si", 0.8348, 0.673, 0.6061], ["Si", 0.8286, 0.166, 0.6047], ["C", 0.1628, 0.6646, 0.5891], ["C", 0.3314, 0.0013, 0.5903], ["C", 0.1644, 0.166, 0.591], ["C", 0.3319, 0.4965, 0.5895], ["C", 0.494, 0.8321, 0.5907], ["C", 0.4984, 0.332, 0.5894], ["C", 0.6656, 0.6673, 0.5915], ["C", 0.8277, 0.9973, 0.5915], ["C", 0.6639, 0.1659, 0.5899], ["C", 0.8306, 0.5022, 0.5919], ["C", 0.0015, 0.8338, 0.5909], ["C", 0.9964, 0.3314, 0.5902], ["Si", 0.1658, 0.6663, 0.5482], ["Si", 0.333, 0.0005, 0.5487], ["Si", 0.1665, 0.1668, 0.549], ["Si", 0.3331, 0.4989, 0.5484], ["Si", 0.4991, 0.8332, 0.5488], ["Si", 0.4995, 0.3328, 0.5484], ["Si", 0.6669, 0.6669, 0.5493], ["Si", 0.8319, 0.9993, 0.5494], ["Si", 0.666, 0.1663, 0.5485], ["Si", 0.8328, 0.5009, 0.5492], ["Si", 0.0003, 0.8331, 0.549], ["Si", 0.9993, 0.3326, 0.5487], ["C", 0.1667, 0.5, 0.5349], ["C", 0.3333, 0.8333, 0.5349], ["C", 0.1667, 1.0, 0.5349], ["C", 0.3333, 0.3333, 0.5349], ["C", 0.5, 0.6667, 0.5349], ["C", 0.5, 0.1667, 0.5349], ["C", 0.6667, 0.5, 0.5349], ["C", 0.8333, 0.8333, 0.5349], ["C", 0.6667, 1.0, 0.5349], ["C", 0.8333, 0.3333, 0.5349], ["C", 0.0, 0.6667, 0.5349], ["C", 0.0, 0.1667, 0.5349], ["Si", 0.1667, 0.5, 0.4932], ["Si", 0.3333, 0.8333, 0.4932], ["Si", 0.1667, 1.0, 0.4932], ["Si", 0.3333, 0.3333, 0.4932], ["Si", 0.5, 0.6667, 0.4932], ["Si", 0.5, 0.1667, 0.4932], ["Si", 0.6667, 0.5, 0.4932], ["Si", 0.8333, 0.8333, 0.4932], ["Si", 0.6667, 1.0, 0.4932], ["Si", 0.8333, 0.3333, 0.4932], ["Si", 0.0, 0.6667, 0.4932], ["Si", 0.0, 0.1667, 0.4932], ["C", 0.1667, 0.6667, 0.4793], ["C", 0.3333, 0.0, 0.4793], ["C", 0.1667, 0.1667, 0.4793], ["C", 0.3333, 0.5, 0.4793], ["C", 0.5, 0.8333, 0.4793], ["C", 0.5, 0.3333, 0.4793], ["C", 0.6667, 0.6667, 0.4793], ["C", 0.8333, 0.0, 0.4793], ["C", 0.6667, 0.1667, 0.4793], ["C", 0.8333, 0.5, 0.4793], ["C", 0.0, 0.8333, 0.4793], ["C", 0.0, 0.3333, 0.4793], ["Si", 0.1667, 0.6667, 0.4376], ["Si", 0.3333, 0.0, 0.4376], ["Si", 0.1667, 0.1667, 0.4376], ["Si", 0.3333, 0.5, 0.4376], ["Si", 0.5, 0.8333, 0.4376], ["Si", 0.5, 0.3333, 0.4376], ["Si", 0.6667, 0.6667, 0.4376], ["Si", 0.8333, 0.0, 0.4376], ["Si", 0.6667, 0.1667, 0.4376], ["Si", 0.8333, 0.5, 0.4376], ["Si", 0.0, 0.8333, 0.4376], ["Si", 0.0, 0.3333, 0.4376], ["C", 1.0, 0.5, 0.4239], ["C", 0.1667, 0.8333, 0.4239], ["C", 0.0, 0.0, 0.4239], ["C", 0.1667, 0.3333, 0.4239], ["C", 0.3333, 0.6667, 0.4239], ["C", 0.3333, 0.1667, 0.4239], ["C", 0.5, 0.5, 0.4239], ["C", 0.6667, 0.8333, 0.4239], ["C", 0.5, 1.0, 0.4239], ["C", 0.6667, 0.3333, 0.4239], ["C", 0.8333, 0.6667, 0.4239], ["C", 0.8333, 0.1667, 0.4239], ["Si", 1.0, 0.5, 0.3821], ["Si", 0.1667, 0.8333, 0.3821], ["Si", 0.0, 0.0, 0.3821], ["Si", 0.1667, 0.3333, 0.3821], ["Si", 0.3333, 0.6667, 0.3821], ["Si", 0.3333, 0.1667, 0.3821], ["Si", 0.5, 0.5, 0.3821], ["Si", 0.6667, 0.8333, 0.3821], ["Si", 0.5, 1.0, 0.3821], ["Si", 0.6667, 0.3333, 0.3821], ["Si", 0.8333, 0.6667, 0.3821], ["Si", 0.8333, 0.1667, 0.3821], ["C", 0.1667, 0.6667, 0.3682], ["C", 0.3333, 0.0, 0.3682], ["C", 0.1667, 0.1667, 0.3682], ["C", 0.3333, 0.5, 0.3682], ["C", 0.5, 0.8333, 0.3682], ["C", 0.5, 0.3333, 0.3682], ["C", 0.6667, 0.6667, 0.3682], ["C", 0.8333, 0.0, 0.3682], ["C", 0.6667, 0.1667, 0.3682], ["C", 0.8333, 0.5, 0.3682], ["C", 0.0, 0.8333, 0.3682], ["C", 0.0, 0.3333, 0.3682], ["H", 0.1667, 0.6667, 0.3446], ["H", 0.3333, 0.0, 0.3446], ["H", 0.1667, 0.1667, 0.3446], ["H", 0.3333, 0.5, 0.3446], ["H", 0.5, 0.8333, 0.3446], ["H", 0.5, 0.3333, 0.3446], ["H", 0.6667, 0.6667, 0.3446], ["H", 0.8333, 0.0, 0.3446], ["H", 0.6667, 0.1667, 0.3446], ["H", 0.8333, 0.5, 0.3446], ["H", 0.0, 0.8333, 0.3446], ["H", 0.0, 0.3333, 0.3446], ["Si", 0.0028, 0.4982, 0.9997], ["Si", 0.1675, 0.8352, 0.9998], ["Si", 0.0036, 0.0036, 1.0], ["Si", 0.173, 0.3373, 0.0003], ["Si", 0.3383, 0.667, 0.0007], ["Si", 0.3353, 0.1666, 0.0013], ["Si", 0.5021, 0.4964, 0.0001], ["Si", 0.6656, 0.833, 0.9991], ["Si", 0.5049, 0.9998, 0.0008], ["Si", 0.6674, 0.3331, 0.0008], ["Si", 0.8359, 0.6665, 0.9991], ["Si", 0.8347, 0.1676, 0.001], ["C", 0.1693, 0.6676, 0.0126], ["C", 0.3359, 0.9998, 0.0136], ["C", 0.1701, 0.1693, 0.014], ["C", 0.3382, 0.5017, 0.0144], ["C", 0.5012, 0.8329, 0.0146], ["C", 0.5018, 0.3324, 0.0145], ["C", 0.6684, 0.6661, 0.0125], ["C", 0.8343, 0.9993, 0.0132], ["C", 0.6683, 0.1682, 0.0146], ["C", 0.8358, 0.4998, 0.0131], ["C", 0.0006, 0.8338, 0.0135], ["C", 0.004, 0.3337, 0.0138], ["Si", 0.1672, 0.667, 0.0551], ["Si", 0.3337, 0.9998, 0.0555], ["Si", 0.1671, 0.1674, 0.0556], ["Si", 0.3344, 0.5004, 0.0557], ["Si", 0.5001, 0.833, 0.0558], ["Si", 0.5002, 0.3331, 0.0559], ["Si", 0.6669, 0.6667, 0.0549], ["Si", 0.8333, 0.9994, 0.0551], ["Si", 0.6667, 0.167, 0.0558], ["Si", 0.8337, 0.4999, 0.0552], ["Si", 0.9996, 0.8332, 0.0552], ["Si", 0.0008, 0.3333, 0.0555], ["C", 0.1667, 0.5, 0.0693], ["C", 0.3333, 0.8333, 0.0693], ["C", 0.1667, 1.0, 0.0693], ["C", 0.3333, 0.3333, 0.0693], ["C", 0.5, 0.6667, 0.0693], ["C", 0.5, 0.1667, 0.0693], ["C", 0.6667, 0.5, 0.0693], ["C", 0.8333, 0.8333, 0.0693], ["C", 0.6667, 1.0, 0.0693], ["C", 0.8333, 0.3333, 0.0693], ["C", 0.0, 0.6667, 0.0693], ["C", 0.0, 0.1667, 0.0693], ["Si", 0.1667, 0.5, 0.111], ["Si", 0.3333, 0.8333, 0.111], ["Si", 0.1667, 1.0, 0.111], ["Si", 0.3333, 0.3333, 0.111], ["Si", 0.5, 0.6667, 0.111], ["Si", 0.5, 0.1667, 0.111], ["Si", 0.6667, 0.5, 0.111], ["Si", 0.8333, 0.8333, 0.111], ["Si", 0.6667, 1.0, 0.111], ["Si", 0.8333, 0.3333, 0.111], ["Si", 0.0, 0.6667, 0.111], ["Si", 0.0, 0.1667, 0.111], ["C", 0.1667, 0.6667, 0.1249], ["C", 0.3333, 0.0, 0.1249], ["C", 0.1667, 0.1667, 0.1249], ["C", 0.3333, 0.5, 0.1249], ["C", 0.5, 0.8333, 0.1249], ["C", 0.5, 0.3333, 0.1249], ["C", 0.6667, 0.6667, 0.1249], ["C", 0.8333, 0.0, 0.1249], ["C", 0.6667, 0.1667, 0.1249], ["C", 0.8333, 0.5, 0.1249], ["C", 0.0, 0.8333, 0.1249], ["C", 0.0, 0.3333, 0.1249], ["Si", 0.1667, 0.6667, 0.1665], ["Si", 0.3333, 0.0, 0.1665], ["Si", 0.1667, 0.1667, 0.1665], ["Si", 0.3333, 0.5, 0.1665], ["Si", 0.5, 0.8333, 0.1665], ["Si", 0.5, 0.3333, 0.1665], ["Si", 0.6667, 0.6667, 0.1665], ["Si", 0.8333, 0.0, 0.1665], ["Si", 0.6667, 0.1667, 0.1665], ["Si", 0.8333, 0.5, 0.1665], ["Si", 0.0, 0.8333, 0.1665], ["Si", 0.0, 0.3333, 0.1665], ["C", 1.0, 0.5, 0.1803], ["C", 0.1667, 0.8333, 0.1803], ["C", 0.0, 0.0, 0.1803], ["C", 0.1667, 0.3333, 0.1803], ["C", 0.3333, 0.6667, 0.1803], ["C", 0.3333, 0.1667, 0.1803], ["C", 0.5, 0.5, 0.1803], ["C", 0.6667, 0.8333, 0.1803], ["C", 0.5, 1.0, 0.1803], ["C", 0.6667, 0.3333, 0.1803], ["C", 0.8333, 0.6667, 0.1803], ["C", 0.8333, 0.1667, 0.1803], ["Si", 1.0, 0.5, 0.222], ["Si", 0.1667, 0.8333, 0.222], ["Si", 0.0, 0.0, 0.222], ["Si", 0.1667, 0.3333, 0.222], ["Si", 0.3333, 0.6667, 0.222], ["Si", 0.3333, 0.1667, 0.222], ["Si", 0.5, 0.5, 0.222], ["Si", 0.6667, 0.8333, 0.222], ["Si", 0.5, 1.0, 0.222], ["Si", 0.6667, 0.3333, 0.222], ["Si", 0.8333, 0.6667, 0.222], ["Si", 0.8333, 0.1667, 0.222], ["C", 0.1667, 0.6667, 0.236], ["C", 0.3333, 0.0, 0.236], ["C", 0.1667, 0.1667, 0.236], ["C", 0.3333, 0.5, 0.236], ["C", 0.5, 0.8333, 0.236], ["C", 0.5, 0.3333, 0.236], ["C", 0.6667, 0.6667, 0.236], ["C", 0.8333, 0.0, 0.236], ["C", 0.6667, 0.1667, 0.236], ["C", 0.8333, 0.5, 0.236], ["C", 0.0, 0.8333, 0.236], ["C", 0.0, 0.3333, 0.236], ["H", 0.1667, 0.6667, 0.2595], ["H", 0.3333, 0.0, 0.2595], ["H", 0.1667, 0.1667, 0.2595], ["H", 0.3333, 0.5, 0.2595], ["H", 0.5, 0.8333, 0.2595], ["H", 0.5, 0.3333, 0.2595], ["H", 0.6667, 0.6667, 0.2595], ["H", 0.8333, 0.0, 0.2595], ["H", 0.6667, 0.1667, 0.2595], ["H", 0.8333, 0.5, 0.2595], ["H", 0.0, 0.8333, 0.2595], ["H", 0.0, 0.3333, 0.2595], ["O", 0.9887, 0.855, 0.9159], ["Ti", 0.9212, 0.9865, 0.719], ["Ge", 0.0548, 0.5544, 0.7151], ["O", 0.3718, 0.8512, 0.9199], ["Ti", 0.6848, 0.1658, 0.6692], ["O", 0.2901, 0.2657, 0.8583], ["O", 0.6515, 0.3261, 0.9637], ["O", 0.419, 0.3478, 0.7756], ["O", 0.9782, 0.8352, 0.8082], ["O", 0.4495, 0.0058, 0.8674], ["O", 0.5395, 0.1879, 0.9198], ["O", 0.9304, 0.7151, 0.7587], ["O", 0.5955, 0.3552, 0.8656], ["O", 0.715, 0.6275, 0.9065], ["O", 0.3477, 0.1828, 0.6407], ["O", 0.5153, 0.1849, 0.689], ["Ti", 0.4496, 0.8701, 0.8433], ["O", 0.9668, 0.4244, 0.7428], ["Ge", 0.8938, 0.2553, 0.8228], ["O", 0.9399, 0.1643, 0.7211], ["O", 0.0261, 0.02, 0.9644], ["O", 0.1749, 0.701, 0.7368], ["O", 0.6195, 0.4658, 0.6903], ["Ge", 0.4043, 0.0136, 0.9041], ["Ge", 0.6082, 0.2995, 0.8294], ["O", 0.7592, 0.8777, 0.7442], ["O", 0.2757, 0.7058, 0.8418], ["Ge", 0.0907, 0.5964, 0.8324], ["Ge", 0.396, 0.0729, 0.7167], ["O", 0.921, 0.5931, 0.7032], ["O", 0.5333, 0.6826, 0.707], ["Ge", 0.7814, 0.9292, 0.8372], ["O", 0.8627, 0.3035, 0.9141], ["O", 0.3, 0.144, 0.7335], ["Ti", 0.326, 0.5036, 0.9386], ["O", 0.679, 0.3888, 0.7447], ["Ge", 0.2646, 0.1296, 0.8328], ["O", 0.0291, 0.4134, 0.8401], ["Ti", 0.7116, 0.1684, 0.9356], ["O", 0.9654, 0.5921, 0.9121], ["Ge", 0.4893, 0.3035, 0.944], ["O", 0.1794, 0.4933, 0.9164], ["O", 0.4954, 0.0118, 0.6405], ["O", 0.5236, 0.9983, 0.965], ["Ge", 0.5798, 0.7296, 0.7431], ["O", 0.3377, 0.1672, 0.9642], ["Ti", 0.879, 0.8437, 0.7754], ["O", 0.4982, 0.4792, 0.6395], ["Ge", 0.9961, 0.8224, 0.8454], ["O", 0.8098, 0.1696, 0.6402], ["O", 0.6301, 0.812, 0.6411], ["Ge", 0.8746, 0.6765, 0.9258], ["O", 0.1492, 0.4994, 0.6921], ["O", 0.9966, 0.9992, 0.6398], ["O", 0.7231, 0.2299, 0.8317], ["O", 0.0188, 0.0061, 0.7559], ["Ge", 0.0072, 0.4664, 0.9265], ["O", 0.1678, 0.9682, 0.8532], ["O", 0.4181, 0.3702, 0.9148], ["O", 0.6584, 0.999, 0.9178], ["Ti", 0.1351, 0.9719, 0.9403], ["Ge", 0.916, 0.8545, 0.6644], ["O", 0.6511, 0.3204, 0.64], ["Ge", 0.0916, 0.7225, 0.7685], ["O", 0.833, 0.6587, 0.9632], ["O", 0.0044, 0.4976, 0.6396], ["O", 0.8973, 0.2163, 0.7856], ["O", 0.8279, 0.1757, 0.9656], ["Ge", 0.4512, 0.3779, 0.8758], ["O", 0.0267, 0.9286, 0.6957], ["Ti", 0.2383, 0.2064, 0.7652], ["O", 0.7933, 0.3144, 0.6938], ["Ge", 0.9898, 0.28, 0.7517], ["O", 0.6119, 0.8495, 0.8576], ["O", 0.6483, 0.8294, 0.9635], ["O", 0.1636, 0.8503, 0.9637], ["O", 0.305, 0.6365, 0.6377], ["O", 0.4339, 0.1618, 0.82], ["Ge", 0.4219, 0.8976, 0.7714], ["O", 0.1877, 0.8295, 0.64], ["O", 0.453, 0.7543, 0.7629], ["O", 0.4896, 0.0307, 0.7441], ["Ge", 0.7471, 0.4389, 0.7084], ["O", 0.2513, 0.8736, 0.7822], ["Ge", 0.1531, 0.4904, 0.6543], ["O", 0.7822, 0.865, 0.6862], ["O", 0.6548, 0.0116, 0.6896], ["O", 0.4893, 0.4675, 0.9636], ["O", 0.4966, 0.6908, 0.9168], ["O", 0.0545, 0.5881, 0.795], ["Ti", 0.6243, 0.7085, 0.8872], ["O", 0.2746, 0.9331, 0.6941], ["O", 0.2655, 0.0512, 0.9097], ["O", 0.3581, 0.6646, 0.9638], ["Ge", 0.5189, 0.8493, 0.9403], ["O", 0.1712, 0.1373, 0.803], ["O", 0.5031, 0.9419, 0.8073], ["Ti", 0.5085, 0.3379, 0.6605], ["O", 0.7534, 0.8741, 0.8017], ["O", 0.2007, 0.3653, 0.9642], ["Ge", 0.591, 0.8258, 0.6791], ["O", 0.8493, 0.6956, 0.6427], ["O", 0.1698, 0.3268, 0.7567], ["Ge", 0.3401, 0.8885, 0.6632], ["O", 0.159, 0.3399, 0.6404], ["O", 0.4064, 0.7891, 0.6804], ["O", 0.8923, 0.1135, 0.8435], ["O", 0.8422, 0.8311, 0.8605], ["O", 0.0085, 0.4972, 0.9641], ["O", 0.6779, 0.4478, 0.8054], ["Ge", 0.6034, 0.4508, 0.7707], ["O", 0.993, 0.6604, 0.853], ["O", 0.6402, 0.6296, 0.765], ["O", 0.5007, 0.5569, 0.8664]]}, "definitions": "The barrier for holes is the channel's valence edge less the insulator's, and that for electrons is the insulator's conduction edge less the channel's. By our own rule, the glass's valence edge passes over one filled level for every 20 anions, which in oxides usually puts it 0.2 to 0.7 eV under the highest, and with nitrogen can put it further. Its conduction edge passes over up to as many empty levels that are spread over fewer than ten atoms.", "run_times": ["r²SCAN and HSE06 on the channel's crystal (8 atoms): 8 s on 16 vCPUs (Intel Xeon).", "melt, quench and vibrations of the glass with PET-MAD, 6 runs (111 atoms): 2,378 to 5,101 s each on 4 vCPUs (AMD EPYC).", "r²SCAN relaxation of the glass in the DFT code, 6 runs (111 atoms): 291 to 815 s each on 16 vCPUs (Intel Xeon).", "levels of the glass in the DFT code, once with HSE06 and twice with dielectric-dependent PBE0, 6 runs (111 atoms): 622 to 1,038 s each on 16 vCPUs (Intel Xeon).", "melt and quench of the insulator on the channel with PET-MAD, 10 runs (282 atoms): 1,176 to 2,653 s each on 16 vCPUs (AMD EPYC).", "r²SCAN relaxation of the stack in the DFT code, 10 runs (378 atoms): 269 to 548 s each on 16 vCPUs (Intel Xeon)."]}